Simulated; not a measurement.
{"formula": "Ra2NpS6", "space_group": "P4_2/nmc", "property": "magnetic ground state among collinear orders", "method": {"name": "r²SCAN+rVV10", "program": "dft", "known_error": "On compounds of Ce, Yb and the actinides in our tests, it told rightly whether a magnet has a net moment or is an antiferromagnet in 29 of 41, and gave moments to 30 of 43 that have no magnetic order."}, "notes": ["The moments are spins alone, and a site's is that within a sphere whose radius is about 0.4 of its atom's shortest bond.", "A label such as S1 counts that element's sites, in the structure's order.", "The values with spin–orbit coupling rest on a further run, with no atom moved and the spins started along c. All the others leave it out. A small change in an actinide's spin doesn't show that the coupling matters little.", "Nearly all the compounds of Ra from which the hull is built are copies of like elements' compounds, so a missing competing phase is likelier than usual.", "A partly filled 5f shell has several states in r²SCAN, and a calculation can end in one that is up to 0.1 eV per atom above the lowest, with another gap and another ranking of the magnetic orders.", "The moments on neptunium are the spins alone, without the orbital moment, which opposes the spin and is usually as large or larger. The real moments on neptunium, and their order, may be quite different, or they may vanish.", "r²SCAN puts the filled 5f levels of neptunium too high and the empty ones too low, so the real gap may be much wider than r²SCAN's."], "caution": "Some of these results are doubtful; see the notes after them.", "structure": {"origin_choice": 2, "cell": {"a": 5.516, "c": 15.966}, "sites": [["Ra", "4c", 0.75, 0.25, 0.1163], ["Np", "2a", 0.75, 0.25, 0.75], ["S", "4d", 0.25, 0.25, 0.2298], ["S", "8g", 0.25, 0.5623, 0.4139]], "relaxed_in": "r²SCAN+rVV10", "starting_structure": "a guess, made by putting other elements into another crystal's structure, with its cell estimated from like compounds, by learned potentials and a fit to DFT's volumes"}, "values": {"magnetic_order": "ferromagnetic", "kind_of_order_is_decided_in_this_method": false, "net_moment_μB_per_formula_unit": 3.0, "magnetisation_T": 0.14, "site_moments_μB": {"Np": 2.95, "S1": -0.04}, "with_spin_orbit": {"sizes_of_spin_moments_μB": {"Np": 2.79}, "net_spin_moment_μB_per_formula_unit": 2.87}, "without_it_on_the_same_k_points": {"sizes_of_spin_moments_μB": {"Np": 2.95}, "net_spin_moment_μB_per_formula_unit": 3.0}, "list_of_orders_from_another_structure_or_filling": [{"order": "parallel spins", "energy_meV_per_magnetic_atom": 0}, {"order": "spins opposed in none of the Np–Np pairs at 5.52 Å and half at 8.88 Å", "energy_meV_per_magnetic_atom": 0.1}, {"order": "spins opposed in none of the Np–Np pairs at 5.52 Å and all at 8.88 Å", "energy_meV_per_magnetic_atom": 0.2}, {"order": "spins opposed in all of the Np–Np pairs at 5.52 Å and half at 8.88 Å", "energy_meV_per_magnetic_atom": 14.0}]}, "ground_state": {"method": "r²SCAN+rVV10", "program": "dft", "energy_above_hull_meV_per_atom": 4}, "notes_on_the_results": {"notes": ["By their coarse meshes of k-points, the list's energies can be several meV off.", "The runs in the list of orders had another structure, spin state or filling of the orbitals than the ground state, so their energies don't measure the coupling of its spins.", "The magnetic order is undecided, since the lowest states are too close to rank with confidence. One of them has opposed spins and no net moment, and the values are for another. The pairs that S bridges at over 140° are Np–S–Np at 5.52 Å (167°).", "This is the lowest state found from 11 collinear starts. The list's distances and energies, per Np, are from rougher runs with fewer k-points, on one structure close to the final one. With the two compared states relaxed and with the full k-points, the best other state of short period (spins opposed in none of the pairs at 5.52 Å and all at 8.88 Å) lies 0.2 meV per Np higher. An order that turns over less often, as with two layers up and two down, or unevenly, as with one spin in four, lies closer to parallel spins, at +0.1 meV per Np with the full k-points, but isn't counted as the best other state.", "Parallel spins gain 258 meV per Np on leaving the crystal's symmetry, under which the electrons share a degenerate level's orbitals equally. That comes from filling some of those orbitals rather than others, together with the distortion, and mostly from the filling if the atoms hardly move.", "Spin–orbit coupling, which the search of orders leaves out, splits an f shell's levels by itself, so the real crystal may gain nothing by distorting."]}}